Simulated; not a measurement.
{"formula": "MnRhZn", "space_group": "Cm", "property": "magnetic ground state among collinear orders", "method": {"name": "r²SCAN", "program": "dft", "known_error": "On metals of V to Ni other than oxides and halides in our tests, it told rightly whether a magnet has a net moment or is an antiferromagnet in 82 of 96, made strong magnets' net moments 14% too large on average, and gave moments to 13 of 22 that have no magnetic order. Its competing phases and elements may have used any of our builds. Put on one zero, their energies agreed within 0.13 meV per atom in nine of ten, but about one magnetic run in fifty ended in another state."}, "notes": ["The moments are spins alone, and a site's is that within a sphere whose radius is about 0.4 of its atom's shortest bond.", "The crystal's structure is within 0.1 Å of space group Imm2.", "Plain r²SCAN's moments in the antiferromagnetic metals that we tested were about right where the measured ones are large, but 1 to 2 μB too high where those are about 2 μB or less. Plain r²SCAN also gives moments, small or large, to many metals that have no magnetic order.", "r²SCAN's large moments on Mn made several metals' volumes over 5% too large in our tests."], "caution": "Some of these results are doubtful; see the notes after them.", "values": {"magnetic_order": "antiferromagnetic", "kind_of_order_is_decided_in_this_method": true, "net_moment_μB_per_formula_unit": 0.0, "site_moments_μB": {"Mn": [3.79, -3.79], "Rh": [0.09, -0.09]}, "list_of_orders": [{"order": "spins opposed in none of the Mn–Mn pairs at 3.23 Å and all at 4.65 Å", "energy_meV_per_magnetic_atom": -43}, {"order": "parallel spins", "energy_meV_per_magnetic_atom": 0}, {"order": "the ground state's order (spins opposed in half of the Mn–Mn pairs at 3.23 Å and half at 4.65 Å)", "energy_meV_per_magnetic_atom": 4.9}, {"order": "spins opposed in all of the Mn–Mn pairs at 3.23 Å and half at 4.65 Å", "energy_meV_per_magnetic_atom": 65}]}, "structure": {"cell": {"a": 8.547, "b": 3.568, "c": 2.858, "beta": 108.78}, "sites": [["Mn", "2a", 0, 0, 0], ["Rh", "2a", 0.3398, 0, 0.329], ["Zn", "2a", 0.6751, 0, 0.6686]], "relaxed_in": "r²SCAN", "starting_structure": "a calculated one from the Alexandria database"}, "ground_state": {"method": "r²SCAN", "program": "dft", "energy_above_hull_meV_per_atom": 0}, "notes_on_the_results": {"notes": ["By their coarse meshes of k-points, the list's energies can be several meV off.", "The crystal's relaxation began in space group I4mm with 3 atoms in the primitive cell, and didn't keep that symmetry.", "Spins are opposed in all of the Mn–Mn pairs at 2.86 Å and in none at 3.57 Å.", "This is the lowest state found from 12 collinear starts. The list's distances and energies, per Mn, are from rougher runs with fewer k-points, on one structure from earlier in the search, far from the final one. With the two compared states relaxed and with the full k-points, this state lies 61 meV per Mn below parallel spins. The order that is lowest in the list ends 55 meV per Mn above this one.", "This order ends lower than in the list, after a relaxation that strains the crystal by up to 12.4%."]}}